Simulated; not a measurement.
{"formula": "VO(PO4)", "space_group": "C2/m", "property": "Bader charges", "method": {"name": "r²SCAN+rVV10, with Bader's analysis of the density", "program": "our DFT code", "known_error": "In our tests on over 100 crystals, our DFT code's and VASP's mean charges of an element differed by 0.01 e in the median, and by about 0.3 e at most, in perchlorates, where our DFT code's match a calculation with all the electrons."}, "notes": ["Sites are numbered by element in the order of the structure's list, and are given only where an element's atoms differ by 0.05 e or more.", "A Bader charge is not an oxidation state: in a salt it's usually smaller, and in an alloy it also counts how the atoms share the space.", "Our own script averages the atoms' charges, and gives any maximum of the density on a bond between two like atoms of a non-metal or metalloid to those atoms.", "The remaining notes are on the crystal's structure and ground state.", "In our tests on thirteen oxides of pentavalent V, the gap in r²SCAN was from 13% narrower than the measured one to 30% wider, and more often wider."], "caution": "The crystal's structure or ground state is in some doubt; see the notes after the results.", "structure": {"cell": {"a": 8.678, "b": 6.184, "c": 6.199, "beta": 105.39}, "sites": [["V", "4i", 0.1841, 0, 0.2204], ["P", "4i", 0.2463, 0, 0.752], ["O", "4i", 0.1221, 0, 0.8909], ["O", "4i", 0.1525, 0, 0.5043], ["O", "4i", 0.3693, 0, 0.2746], ["O", "8j", 0.1457, 0.3004, 0.1953]], "relaxed_in": "r²SCAN+rVV10", "starting_structure": "a calculated one from the Materials Project"}, "values": {"mean_charges_e": {"V": 2.35, "P": 3.89, "O": -1.25}, "charges_of_unlike_sites_e": {"O1": -1.44, "O2": -1.39, "O3": -0.62, "O4": -1.4}, "mean_basin_volumes_Å3": {"V": 6.6, "P": 2.7, "O": 14.2}}, "ground_state": {"method": "r²SCAN+rVV10", "program": "our DFT code", "energy_above_hull_meV_per_atom": 23, "magnetic_order": "none"}, "notes_on_the_results": {"notes": ["The remaining notes are on the crystal's structure and ground state.", "The crystal lies 23 meV per atom above another structure of this formula, one from the Materials Project in space group P4/n."]}, "run_times": {"this_property": ["Our DFT code, r²SCAN+rVV10 single point with Bader charges (14 atoms, 245 k-points): 11 s on 16 vCPUs (AMD EPYC)."]}}